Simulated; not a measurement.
{"formula": "Ca2LaSnO", "space_group": "P4/mmm", "property": "optical response and colour of a metal", "method": {"name": "r²SCAN", "program": "dft", "known_error": "In our tests on 21 metals, its reflectance near 633 nm missed the measured one by 4 percentage points in the median, but by 19 to 28 in copper, TiN and AuAl₂, and in an earlier test by 38 in VN."}, "notes": ["The spectrum is that of independent particles, without local fields or spin–orbit coupling. The free electrons' damping isn't calculated, but taken as 0.1 eV. The transitions between bands are smeared by 0.1 eV, and their lifetimes, which would smooth peaks and dips, are left out.", "A reflectance is a flat surface's at normal incidence, and the colour is that of its mirror reflection in daylight. They and ε are means over polarisations. The film is free-standing and has that mean ε, and the sunlight is AM1.5G. The sphere is far smaller than the wavelength, and a value for a range is a mean over photon energy.", "r²SCAN misplaces the f levels of La, so the transitions from or to them are unreliable.", "The lowest plasmon is taken as the first energy at which ε₁ rises through zero with an ε₂ under 2, or under 5 if that zero is sharp. The strongest peak of energy loss can lie far higher. Over 8 eV ε₁ often grazes zero, so the plasmon can be many eV wide, and another zero could have counted. Its energy hasn't been tested against measurement."], "structure": {"cell": {"a": 4.868, "c": 5.016}, "sites": [["Ca", "2e", 0, 0.5, 0.5], ["La", "1a", 0, 0, 0], ["Sn", "1c", 0.5, 0.5, 0], ["O", "1b", 0, 0, 0.5]], "relaxed_in": "r²SCAN", "starting_structure": "a calculated one from the Alexandria database"}, "values": {"unscreened_plasma_energy_of_free_electrons_eV": 3.09, "least_unscreened_plasma_energy_over_polarisations_eV": 3.03, "polarisation_of_plasmon_and_onset": "none, as they are those of the mean ε", "lowest_plasmon_eV": 8.51, "interband_onset_eV": null, "reflectance_percent": {"450 nm": 42, "550 nm": 39, "633 nm": 34, "650 nm": 32}, "permittivity_at_633_nm": {"ε1": 10, "ε2": 7.5}, "interband_ε2": {"0.5 eV": 19, "0.75 eV": 15, "1 eV": 12, "1.25 eV": 4.6, "1.5 eV": 3.9, "2 eV": 8.1, "3 eV": 11, "5 eV": 5.7}, "colour_CIELAB": {"L*": 68, "a*": -2, "b*": -4, "C*": 4}, "sunlight_absorbed_by_an_opaque_piece_percent": 60, "daylight_through_a_10_nm_film_percent": 37, "width_of_hyperbolic_range_eV": 0.0, "absorption_of_a_small_sphere_in_water_um2_per_um3": {"400 to 700 nm": 13, "700 to 1350 nm": 11}, "mean_interband_ε2_from_800_to_2500_nm": 10}, "ground_state": {"method": "r²SCAN", "program": "dft", "energy_above_hull_meV_per_atom": 82, "magnetic_order": "none"}, "notes_on_the_results": {"notes": ["The free electrons' plasma energy is 3.09 eV (3.0 across c and 3.2 along c). The mean ε₁ first rises through zero at 1.30 eV, but with an ε₂ of 4.5 that is too damped to count as a plasmon. With such a loss a zero counts only if its width is under a fifth of its energy, and this one's width is 0.33 eV. The lowest zero that is sharp, or has little loss, is the plasmon at 8.51 eV. By axis, the lowest plasmons are: none under 8 eV (a zero at 1.30 eV is too damped) across c and 7.65 eV (a zero at 1.28 eV is too damped) along c.", "Up to 8 eV, the mean ε₂ of the transitions between bands has local peaks of 13 at 2.7 eV and 7.6 at 5.3 eV. It is already over 1 at 0.3 eV, the lowest energy that is looked at, so no onset is given. A clear window, in which it stays under 1 just above the plasmon, is looked for only where the plasmon lies under 5 eV.", "At 633 nm, depending on the polarisation, it reflects 33% across c and 36% along c, a contrast of 3 points.", "Between 0.5 and 5 eV, a small sphere of it in water absorbs with its most prominent peak at 1.24 eV, where its cross-section for each volume is 22 μm² per μm³ and ε is −0.94 + 4.3i for the polarisation that absorbs most. By 5 eV that cross-section has risen further, to 55. The sphere's plasmon needs ε₁ near −3.5 and a small ε₂.", "From 4.09 eV to 4.87 eV, ε₁ is negative for one polarisation and positive for another, and that is the widest of several such stretches. But to count as hyperbolic it has to be larger in size than ε₂ in both, and no such range is 0.05 eV wide. Within that stretch it comes nearest at 4.55 eV, where ε is −0.93 + 5.9i across c and 0.76 + 5.0i along c."]}, "run_times": {"this_property": ["r²SCAN single point with independent-particle optics (5 atoms, 490 k-points, 245-point k-mesh for the optics, 86 bands, k·p interpolation between the k-points): 30 s on 4 vCPUs (AMD EPYC)."]}}